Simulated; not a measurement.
{"formula": "Mn2FeF6", "space_group": "P4_2/mnm", "property": "electric field gradients and quadrupole couplings", "method": {"name": "r²SCAN+U (U = 1.7 eV on Mn and 2.5 eV on Fe)", "program": "dft", "known_error": "In our tests on 74 crystals, none a known magnet or with a U, 83 quadrupole couplings lay typically 10% from the measured ones, but small ones can be far off, and in four salts with nearly degenerate d orbitals Fe's Mössbauer splittings were mostly 1.6 to 3 times too large."}, "notes": ["The gradients are for atoms at rest. Vzz is the tensor's principal value of largest size. A coupling is the size of eQVzz/h, for the isotope's tabulated quadrupole moment Q (Stone, IAEA, INDC(NDS)-0833, 2021). A site's number counts its element's sites in the structure's order.", "The gradients are those of the magnetic state, whose order, uneven filling of the orbitals or slight distortion can give a site a gradient or an asymmetry that the structure's symmetry forbids. Where it makes a site's atoms differ, the largest is given. An NQR line leaves out the hyperfine field of that order, which would split it.", "The remaining notes are on the crystal's structure and ground state.", "In our tests on five chlorides and bromides, the gap in r²SCAN with a U was up to 1.5 eV too narrow. We have tested no fluoride, whose gap may be several eV too narrow.", "r²SCAN+U can choose the wrong magnetic order, or give one to a crystal that really has none."], "caution": "The crystal's structure or ground state is in some doubt; see the notes after the results.", "values": {"sites": {"Mn": {"Vzz_1e21_V_per_m2": 3.07, "asymmetry": 0.4, "Vzz_axis": "at right angles to c", "isotope": "55Mn", "quadrupole_coupling_size_MHz": 24.5, "highest_NQR_line_MHz": 7.13}, "Fe": {"Vzz_1e21_V_per_m2": 18.1, "asymmetry": 0.28}, "F1": {"Vzz_1e21_V_per_m2": -6.3, "asymmetry": 0.65}, "F2": {"Vzz_1e21_V_per_m2": -5.54, "asymmetry": 0.34}}}, "structure": {"cell": {"a": 4.828, "c": 9.951}, "sites": [["Mn", "4e", 0, 0, 0.3331], ["Fe", "2a", 0, 0, 0], ["F", "4f", 0.2975, 0.2975, 0], ["F", "8j", 0.3058, 0.3058, 0.3345]], "relaxed_in": "r²SCAN+U (U = 1.7 eV on Mn and 2.5 eV on Fe)", "starting_structure": "a calculated one from the Alexandria database"}, "ground_state": {"method": "r²SCAN+U", "program": "dft", "energy_above_hull_meV_per_atom": 2, "magnetic_order": "antiferromagnetic"}, "notes_on_the_results": {"notes": ["By Löwdin's projections, Mn's d orbitals hold 5.19 electrons, and dxy + dx²−y² − (dxz + dyz)/2 − dz² is +0.02, with z along the axis of Vzz. These counts move charge from anions to cations, so they compare only between sites with like neighbours, and to about 0.03 electron. A positive imbalance makes Vzz more positive, but uneven p orbitals, which aren't counted, often outweigh it.", "The remaining notes are on the crystal's structure and ground state.", "The electrons with a U may settle in several states, and this is the lowest that a search found in this cell."]}, "run_times": {"this_property": ["r²SCAN+U single point with electric field gradients (18 atoms, 192 k-points, spin-polarised): 22 s on 16 vCPUs (AMD EPYC).", "r²SCAN+U single point (18 atoms, 192 k-points, spin-polarised): 30 s on 16 vCPUs (AMD EPYC).", "Together these used 14 vCPU-minutes."]}}